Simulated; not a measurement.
{"property": "binding energies and charge levels of a defect pair", "host": "wurtzite GaN", "formula": "GaN", "space_group": "P6_3mc", "defect": "Cd on a site of Ga next to Sc on a site of Ga", "symbol": "Cd_Ga–Sc_Ga", "method": "The defects' values and the gaps are calculated by DFT, and not measured. The main ones are the hybrid HSE06's, with r²SCAN's beside them where those were obtained. The program is the DFT code, a plane-wave PAW code, at 420 eV, with one mean-value k-point in each supercell. In every functional the cell is held at r²SCAN's lattice, and the host's sites and the distances between them are r²SCAN's. At each charge r²SCAN relaxed many starts in the small cell (sites, bonds made or broken, spins and random moves), and the best of those in the main cell. HSE06 then relaxed the best few at the charges that might be stable, with further starts where a carrier might settle on one atom. Charged cells have Kumagai and Oba's correction (Phys. Rev. B 89, 195205), by our own code, with the static permittivity. Band edges are the perfect crystal's in the same functional, a hybrid's from a coarse mesh plus r²SCAN's change to a fine one, and they aren't shifted to the measured gap. As a check of the size, r²SCAN's lowest structures were relaxed again in the large cell. There is no spin–orbit coupling, dispersion term or vibrational energy. Each run's spin is collinear and fixed. Open shells with no net spin were tried only on dangling bonds in a covalent crystal, or where some moments had turned over by themselves. Holes on separate anions were mostly tried only with parallel spins, so their net spin is undecided.", "known_error": "Against 60 measured levels of pairs, most of them in Si and none a deep one in an oxide, this method's HSE06 missed by 0.09 eV on average and by at most 0.42, so close levels or spins may be in the wrong order, and 14 of the 60 came out metastable or at or beyond a band's edge. Against 18 measured binding energies HSE06 missed by 0.21 eV on average and by at most 0.74, nearly always binding too strongly. Other functionals' values weren't checked against measurements. Levels in wide-gap oxides and nitrides are probably less sure, since they move with the share of exact exchange. The large cell moved about 95% of r²SCAN's levels and bindings by 0.09 eV or less, though it tends to move a layered host's further. Searching 61 defects again, with three times the random moves, found a lower state in HSE06 for 5 of them, by 0.2 to 0.5 eV, and at 7 of 183 stable charges.", "definitions": "The two parts are nearest neighbours of their kinds of site, and an interstitial lies beside its partner or on an atom beside it. A binding energy is the separate parts' energy less the pair's, so it's positive where they attract. At a fixed charge the parts share it in the cheapest way that their counted states allow, which may leave a hole (h⁺) or an electron (e⁻) to the crystal. At a given Fermi level each has its own stable charge, and electrons come and go at that level. A neutral defect is the lowest of its neutral state and its charged ones with their carriers given to the crystal, at the band's edge or self-trapped. Each charge has the lowest sites, shape and spin that were found for it, so a level may join states on unlike sites. Levels are thermodynamic. Stable charges, structures and unlabelled values are HSE06's. A level at or just beyond an edge is of a localised state, and may lie inside the real gap, above all where HSE06's is too narrow. Another functional's values are for the same charges, from its own valence band, and may lie outside its own gap. They're left out where no such state was obtained in it, or its lowest isn't counted. A state isn't counted if a carrier has over 30% of its weight spread on the far half of the atoms, so shallow, hydrogen-like levels are missing, and such a donor or acceptor shows as charged across the gap. Nor is one in which the host breaks down at an extreme charge, by joining its anions with more holes than the parts bring or by further atoms leaving their sites, though most that have a milder charge's shape do count, as do most pairs with v_O at +2. Such states weren't searched in full. A state's energy is its cell's less the perfect cell's, with its electrons exchanged at the valence band's top and no reservoir for its atoms. Its nearest atoms are in Å from its middle. An atom's moment is the spin in its share of the cell, which can be a neighbour's dangling bond's. A small v is a vacancy.", "notes_with_values_in_HSE06_unless_they_name_another_method": [], "band_gap_eV": {"HSE06": 3.2, "r2SCAN": 2.35}, "binding_energies": {"at_fixed_charge": [{"reaction": "Cd_Ga(0) + Sc_Ga(0) → Cd_Ga–Sc_Ga(0)", "binding_eV": {"HSE06": 0.04, "r2SCAN": 0.02, "r2SCAN_in_the_large_cell": 0.04}}, {"reaction": "Cd_Ga(-1) + Sc_Ga(0) → Cd_Ga–Sc_Ga(-1)", "binding_eV": {"HSE06": 0.06, "r2SCAN": 0.06, "r2SCAN_in_the_large_cell": 0.07}}], "by_fermi_level_in_HSE06": [{"fermi_level": "the valence band's top", "reaction": "Cd_Ga(0) + Sc_Ga(0) → Cd_Ga–Sc_Ga(0)", "binding_eV": {"HSE06": 0.04}}, {"fermi_level": "mid-gap", "reaction": "Cd_Ga(-1) + Sc_Ga(0) → Cd_Ga–Sc_Ga(-1)", "binding_eV": {"HSE06": 0.06}}, {"fermi_level": "the conduction band's bottom", "reaction": "Cd_Ga(-1) + Sc_Ga(0) → Cd_Ga–Sc_Ga(-1)", "binding_eV": {"HSE06": 0.06}}], "between_neutral_defects_in_HSE06": {"binding_eV": {"HSE06": 0.04}, "with_their_carriers_in_the_crystal": []}, "further_apart_in_r2SCAN": {"charge": -1, "about": "Some pairings beyond nearest neighbours, on the nearest pair's kinds of site, each relaxed once at its spin, with no search. A negative energy means that it's bound more strongly.", "pairings": [{"sites_apart_Å": 4.5, "energy_above_the_nearest_pair_eV": {"r2SCAN": 0.04}}, {"sites_apart_Å": 4.5, "energy_above_the_nearest_pair_eV": {"r2SCAN": 0.05}}]}}, "stable_charges_in_HSE06": [0, -1], "charge_transition_levels": [{"transition": "(0/-1)", "above_valence_band_eV": {"HSE06": 0.45, "r2SCAN": 0.2, "r2SCAN_in_the_large_cell": 0.2}, "below_conduction_band_in_HSE06_eV": 2.74}], "parts_alone": {"Cd_Ga": {"stable_charges_in_HSE06": [0, -1], "charge_transition_levels": [{"transition": "(0/-1)", "above_valence_band_eV": {"HSE06": 0.47, "r2SCAN": 0.24, "r2SCAN_in_the_large_cell": 0.23}, "below_conduction_band_in_HSE06_eV": 2.73}]}, "Sc_Ga": {"stable_charges_in_HSE06": [0], "charge_transition_levels": []}}, "states": [{"method": "HSE06", "charge": 1, "stable_for_fermi_levels_eV": null, "net_spin_μB": 2, "structure": "One Sc lies on a 4-fold site of Ga, with 4 N at 2.04 to 2.08 Å. One Cd lies on a 4-fold site of Ga, with 4 N at 2.10 to 2.23 Å. Those two atoms are 3.19 Å apart. Its largest moments, in μB, are 0.52 on N, 0.43 on N and 0.36 on N.", "energy_eV": {"HSE06": -2824.6}, "of_which_Kumagai_Oba_correction_eV": 0.249}, {"method": "HSE06", "charge": 0, "stable_for_fermi_levels_eV": [0.01, 0.45], "net_spin_μB": 1, "structure": "One Cd lies on a 4-fold site of Ga, with 4 N at 2.14 to 2.28 Å. One Sc lies on a 4-fold site of Ga, with 4 N at 2.04 to 2.07 Å. Those two atoms are 3.18 Å apart. Its largest moments, in μB, are 0.59 on N.", "energy_eV": {"HSE06": -2824.59}, "of_which_Kumagai_Oba_correction_eV": 0, "nearest_atoms": ["Cd -0.81 0.47 1.29", "Sc 0.81 -0.47 -1.29", "N 0.98 -0.57 0.74", "N 2.50 0.52 -1.91", "N 0.80 -2.42 -1.91", "N -0.91 0.53 -1.87", "N -2.58 -0.56 0.67", "N -0.80 2.52 0.67", "N -0.80 0.46 3.57"], "next_state_found": {"method": "HSE06", "higher_by_eV": {"HSE06": 0.04}, "net_spin_μB": 1, "structure": "One Cd lies on a 4-fold site of Ga, with 4 N at 2.14 to 2.26 Å. One Sc lies on a 4-fold site of Ga, with 4 N at 2.02 to 2.07 Å. Those two atoms are 3.16 Å apart. Its largest moments, in μB, are 0.58 on N."}}, {"method": "HSE06", "charge": -1, "stable_for_fermi_levels_eV": [0.45, 3.2], "net_spin_μB": 0, "structure": "One Cd lies on a 4-fold site of Ga, with 4 N at 2.18 Å. One Sc lies on a 4-fold site of Ga, with 4 N at 2.00 to 2.08 Å. Those two atoms are 3.22 Å apart.", "energy_eV": {"HSE06": -2824.135}, "of_which_Kumagai_Oba_correction_eV": 0.049, "nearest_atoms": ["Cd -0.80 0.46 1.32", "Sc 0.80 -0.46 -1.32", "N 1.00 -0.58 0.67", "N 2.50 0.52 -1.95", "N 0.79 -2.42 -1.95", "N -0.92 0.53 -1.93", "N -2.58 -0.56 0.61", "N -0.80 2.52 0.61", "N -0.80 0.46 3.50"]}], "search": {"charges_tried": [-3, -2, -1, 0, 1, 2, 3, 4, 5], "r2SCAN_relaxations_in_the_small_cell": 392, "r2SCAN_relaxations_in_the_main_cell": 16, "HSE06_relaxations": 12}, "host_crystal": {"lattice": "relaxed in r²SCAN", "primitive_cell_Å": ["3.1830 0.0000 0.0000", "-1.5915 2.7566 0.0000", "0.0000 0.0000 5.1833"], "atoms_Å": ["Ga 0.0000 1.8377 0.0001", "Ga 1.5915 0.9189 2.5917", "N 0.0000 1.8377 1.9530", "N 1.5915 0.9189 4.5447"], "static_permittivity_in_r2SCAN_xx_yy_zz": [9.6, 9.6, 10.6], "supercells": {"small": {"atoms": 72, "nearest_image_Å": 9.9}, "main": {"atoms": 156, "nearest_image_Å": 12.6, "matrix": [[3, -1, 1], [-2, -3, 2], [1, -2, -2]], "k_point": [0.23, 0.27, 0.25]}, "large": {"atoms": 312, "nearest_image_Å": 16.4}}}, "run_times": ["search of many r²SCAN relaxations, four at a time, in the small cell, 12 runs (72 atoms): 533 to 1,380 s each on 16 vCPUs (AMD EPYC).", "r²SCAN relaxation, in the main cell, 21 runs: 49 to 206 s each on 8 vCPUs (AMD EPYC).", "HSE06 band edges, in the primitive cell (4 atoms): 11 s on 32 vCPUs (AMD EPYC).", "r²SCAN band edges, in the primitive cell, 2 runs (4 atoms): 6 to 9 s each on 32 vCPUs (AMD EPYC).", "HSE06 relaxation, in the main cell, 13 runs: 6 to 19 s each on one H100.", "r²SCAN relaxation, in the large cell: 58 s on 32 vCPUs (AMD EPYC).", "r²SCAN relaxation, in the large cell, 3 runs: 6 to 11 s each on one H100."]}